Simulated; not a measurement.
{"formula": "TiNi", "space_group": "P31m", "property": "altermagnetism and spin splitting", "method": {"name": "r²SCAN", "program": "dft", "known_error": "Its classing of a given order agreed with a second analysis for all 137 antiferromagnets in our tests, so it is as sure as the calculated order and structure."}, "notes": ["The remaining notes are on the crystal's structure and ground state.", "r²SCAN can give a metal moments that are too large, or that the real one lacks, and can choose the wrong order."], "caution": "The crystal's structure or ground state is in some doubt; see the notes after the results.", "values": {"is_altermagnet": false, "largest_spin_moment_within_a_sphere_μB": 0.38}, "structure": {"cell": {"a": 7.215, "c": 5.319}, "sites": [["Ti", "1a", 0, 0, 0], ["Ti", "2b", "1/3", "2/3", 0.1126], ["Ti", "3c", 0.3224, 0, 0.7118], ["Ti", "3c", 0.661, 0, 0.4182], ["Ni", "1a", 0, 0, 0.4562], ["Ni", "2b", "1/3", "2/3", 0.655], ["Ni", "3c", 0.3094, 0, 0.1897], ["Ni", "3c", 0.64, 0, 0.9276]], "relaxed_in": "r²SCAN", "starting_structure": "a calculated one from the Materials Project"}, "ground_state": {"method": "r²SCAN", "program": "dft", "energy_above_hull_meV_per_atom": 28, "magnetic_order": "antiferromagnetic", "kind_of_order_is_decided_in_this_method": false}, "notes_on_the_results": {"notes": ["In the calculated order, spins are parallel out to 2.90 Å, and opposed in all of the Ti1–Ti4 pairs at 3.31 Å and in none at 3.94 Å. An element's sites are numbered as they come in the structure. The real crystal's pattern can be another.", "It isn't an altermagnet, since a translation takes one spin's atoms to the other's, which makes the two spins' bands the same at every k-point. None of the orders that were searched is one.", "The remaining notes are on the crystal's structure and ground state.", "The crystal lies 28 meV per atom above another structure of this formula, one from the Materials Project in space group P2_1/m.", "The magnetic order is undecided, since the lowest states are too close to rank with confidence."]}}